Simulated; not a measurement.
{"formula": "MgZr5P6", "space_group": "C2/m", "property": "plasma frequency and Fermi velocity", "method": {"name": "r²SCAN", "program": "Our DFT code and BoltzTraP2 26.3.1", "known_error": "In our tests on 28 metals, its plasma frequencies missed the measured ones by 13% in the median and were mostly too high, most of all in the magnets Fe and FeSn, at 1.7 and 2.6 times the measured."}, "notes": ["BoltzTraP2 interpolated the bands from 1957 irreducible k-points. The sums over the Fermi surface are at 300 K, without spin–orbit coupling. The plasma frequency is Drude's, unscreened. All electrons are taken to have one mean free path λ, which isn't calculated. Correlations that make electrons heavier are left out."], "structure": {"cell": {"a": 6.49, "b": 11.231, "c": 6.491, "beta": 109.45}, "sites": [["Mg", "2a", 0, 0, 0], ["Zr", "2d", 0, 0.5, 0.5], ["Zr", "4g", 0, 0.3345, 0], ["Zr", "4h", 0, 0.164, 0.5], ["P", "4i", 0.2486, 0, 0.7533], ["P", "8j", 0.2491, 0.1658, 0.2501]], "relaxed_in": "r²SCAN", "starting_structure": "a calculated one from the Alexandria database"}, "values": {"plasma_frequency_eV": 4.33, "rms_fermi_velocity_1e5_m_per_s": 6.35, "resistivity_times_mean_free_path_1e-16_ohm_m2": 17.4, "lowest_plasma_frequency_eV": 3.62, "highest_plasma_frequency_eV": 4.94, "resistivity_times_mean_free_path_along_best_axis_1e-16_ohm_m2": 13.8, "resistivity_times_mean_free_path_along_worst_axis_1e-16_ohm_m2": 23.4}, "ground_state": {"method": "r²SCAN", "program": "our DFT code", "energy_above_hull_meV_per_atom": 29, "magnetic_order": "none"}, "repeats": [{"of": "a sum over the Fermi surface", "report": ["Fermi surface at 300 K, on the structure that our DFT code relaxed, by BoltzTraP2 on VASP's bands in r²SCAN without spin–orbit coupling.", "The plasma frequency is 4.94 eV at 8° from [101], 4.35 along b and 3.62 at 8° from [10−1], with a root mean square of 4.33. The root-mean-square velocity is 6.35 × 10⁵ m/s. On its own k-mesh and at 300 K, this sum has 0.33 states per eV and atom at the Fermi level.", "With one mean free path for all electrons, the resistivity times that path is 13.8 × 10⁻¹⁶ Ω m² at 10° from [101], 17.7 along b and 23.4 at 10° from [10−1], with a harmonic mean of 17.4.", "Each run chooses its own uniform k-mesh, which here has 7,200 points, so part of any difference from another run may be the mesh's."], "run_times": {"this_calculation": ["BoltzTraP2, band interpolation and Boltzmann transport, 4 runs (12 atoms): from 5 s (6 bands, 282 irreducible k-points) to 24 s (5 bands, 1,957 irreducible k-points) on 4 vCPUs, summing to 51 s."]}}], "notes_on_the_results": {"notes": ["The plasma frequency is 4.94 eV at 8° from [101], 4.35 along b and 3.62 at 8° from [10−1], with a root mean square of 4.33. On their own k-mesh, these sums have 0.33 states per eV and atom at the Fermi level.", "The resistivity times λ is 13.8 × 10⁻¹⁶ Ω m² at 10° from [101], 17.6 along b and 23.4 at 10° from [10−1], with a harmonic mean of 17.4."]}, "run_times": {"this_property": ["Our DFT code, r²SCAN single point with band energies, 8 runs (12 atoms, 6×6×6 k-mesh): from 9 s (bands at 100 k-points) to 30 s (bands at 979 k-points) on 16 vCPUs (AMD EPYC), summing to 2.6 min.", "BoltzTraP2, band interpolation and Boltzmann transport, 4 runs (12 atoms): from 8 s (5 bands, 100 irreducible k-points) to 30 s (5 bands, 1,957 irreducible k-points) on 4 vCPUs (Intel Xeon), summing to 58 s.", "Together these used 45 vCPU-minutes."]}}